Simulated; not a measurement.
{"material": "Fd-3m TiW(100) [bcc (100)] on I4₁/amd YSi₂(001)", "family": "joints between two conductors", "design": {"substrate": "YSi2", "film": "TiW", "fit": 1}, "method": "One abrupt interface between two stoichiometric slabs in vacuum, at 0 K, with the film strained to the substrate. Indices are on the axes of each space group's standard setting. Each crystal was relaxed beforehand in r²SCAN+rVV10 in VASP. The learned potential PET-MAD ranked its faces and endings, and with D3 chose the arrangement, and but for magnetic metals and some other magnets set the film's thinning and inner displacements and each slab's far face, which DFT holds as they are. r²SCAN+rVV10 in our DFT code (PAW, 480 eV, dipole correction) relaxed up to 6 Å on each side of the interface, and the same atoms of each slab alone, for up to three pairs of endings. The values are those of the pair with the highest work of separation less the cost of its two cuts, which is the potential's less what the bare slabs gain in DFT.", "check_against_measurements": {"summary": "The works were compared with published values for 30 pairs. The 6 pairs of solid elements, whose values rest on estimated surface energies, were 0.27 J/m² off (root mean square), but the 24 of a metal on a carbide, nitride or boride, mostly measured as liquid drops and then raised by 28% (the median by which the solid metals' calculated surface energies exceed their liquids' measured surface tensions), were 1.3 J/m² too high on average, and their differences hardly beat predicting none (1.15 against 1.26 J/m²). The work functions of 41 faces, nearly all of elements, were 0.31 eV off, and 0.11 eV too low on average. Works between other compounds, and the distance, are unchecked. About a fifth of the library was added after this comparison: most of its magnets, ordered alloys and semimetals, every crystal of over 24 atoms, and those with Pr, Nd or a noble gas.", "properties": {"work of separation": {"bar": "missed, with an error in a change of 1.18 J/m², against a bar of 0.45 and 1.44 for predicting no change", "least_change_taken_as_resolved": "1.45 J/m²"}, "contact potential": {"bar": "missed, with an error in a change of 0.41 eV, against a bar of 0.30 and 0.82 for predicting no change", "least_change_taken_as_resolved": "0.45 eV"}}}, "warnings": ["TiW is a small ordered cell, which stands for a crystal whose mixed atoms are usually disordered.", "Nothing tests how far the two crystals would react in time, or whether this interface could be grown. Other faces, endings or oxygen contents can give very different values."], "caution": "Some of these results are doubtful; see the notes after them.", "substrate": {"formula": "YSi2", "space_group": "I4_1/amd", "lattice_lengths_A": [3.953, 3.953, 14.593], "face": "(001)", "cells_in_the_ending": 1, "outer_planes_before_relaxing": "Si, Y at 1.2 Å, Si at 2.4 Å", "on_the_relaxed_bare_face": "each element's outermost atom lies at a depth of 0.0 Å for Si and 1.1 Å for Y", "bare_work_function_eV": 4.53}, "film": {"formula": "TiW", "space_group": "Fd-3m", "lattice_lengths_A": [6.341, 6.341, 6.341], "face": "(100)", "cells_in_the_ending": 1, "outer_planes_before_relaxing": "TiW, TiW at 1.6 Å", "on_the_relaxed_bare_face": "each element's outermost atom lies at a depth of 0.0 Å for Ti and 0.2 Å for W", "note": "The lattice lengths are the unstrained crystal's, and the bare levels the strained film's.", "bare_work_function_eV": 3.94}, "fit": "4 cells of TiW(100) on 5 of YSi₂(001), with [01-1] along [2-10], in 78.1 Å² and 124 atoms; the film is strained by −1.4% and −1.4% in the plane and +2.0% along its normal", "values": {"work_of_separation_J_per_m2": 4.06, "shortest_distance_across_A": 2.44, "contact_potential_eV": -0.59}, "standard_errors": {}, "definitions": {"work_of_separation_J_per_m2": "The energy to part the interface into two relaxed slabs, with the film still strained.", "shortest_distance_across_A": "The shortest distance between an atom of the substrate and one of the film.", "contact_potential_eV": "The film's work function less the substrate's, on the bare faces that join."}, "search": ["the learned potential PET-MAD, with D3's dispersion, relaxed 32 placings, and has a work of separation of 4.20 J/m² for this one", "YSi₂ ends, before relaxing and in one cell of its face, in Si, Y at 1.2 Å, Si at 2.4 Å", "TiW ends, before relaxing and in one cell of its face, in TiW, TiW at 1.6 Å", "TiW's indices are on its ordered cell's axes, and its (100) is the (100) face of its parent bcc"], "other_endings": [], "bonding": "shortest distance across 2.44 Å (Ti–Si, the film's atom first); contacts within 1.17 times their covalent radii and 0.7 Å of both atoms' shortest: Ti–Si 17.9 per nm² at 2.44–2.93 Å, W–Si 16.6 per nm² at 2.47–2.88 Å", "structure": {"cell_A": [[3.953, 7.905, 0.0], [-7.905, 3.953, 0.0], [0.0, 0.0, 40.32]], "symbols": "Si Y Si Si Y Si Si Y Si Si Y Si Si Y Si Si Y Si Si Y Si Si Y Si Si Y Si Si Y Si Si Y Si Si Y Si Si Y Si Si Y Si Si Y Si Si Y Si Si Y Si Si Y Si Si Y Si Si Y Si Ti W Ti W Ti W Ti W Ti W Ti W Ti W Ti W Ti W Ti W Ti W Ti W Ti W Ti W Ti W Ti W Ti W Ti W Ti W Ti W Ti W Ti W Ti W Ti W Ti W Ti W Ti W Ti W Ti W Ti W Ti W Ti W", "substrate_atoms": 60, "positions_from_the_learned_potential_A": [[-1.97, 3.95, 7.18], [-3.95, 5.93, 8.28], [-1.97, 3.95, 9.47], [-1.97, 5.93, 10.72], [-3.95, 3.95, 11.91], [-1.98, 5.93, 13.03], [-3.95, 5.93, 14.28], [-1.98, 3.94, 15.39], [-4.01, 5.78, 16.67], [-4.11, 3.85, 19.62], [-1.99, 5.92, 18.67], [-0.23, 8.04, 20.5], [-1.97, 7.9, 7.18], [-3.95, 9.88, 8.28], [-1.97, 7.9, 9.47], [-1.97, 9.88, 10.72], [-3.95, 7.9, 11.91], [-1.98, 9.88, 13.03], [-3.95, 9.88, 14.28], [-2.0, 7.91, 15.42], [-3.92, 9.94, 16.6], [-3.97, 7.89, 17.84], [-1.98, 9.79, 18.82], [-2.1, 4.04, 20.76], [-5.93, 3.95, 7.18], [0.0, 1.97, 8.28], [-5.93, 3.95, 9.47], [-5.93, 5.93, 10.72], [-3.95, 11.86, 11.91], [-5.93, 5.93, 13.03], [0.0, 1.98, 14.28], [-5.94, 3.96, 15.37], [0.03, 1.96, 16.63], [-7.77, 3.99, 18.04], [-5.92, 6.12, 19.06], [-3.44, 7.3, 20.65], [-5.93, 7.9, 7.18], [0.0, 5.93, 8.28], [-5.93, 7.9, 9.47], [1.98, 5.93, 10.72], [-0.0, 3.95, 11.91], [1.98, 5.93, 13.03], [0.0, 5.93, 14.28], [-5.92, 7.89, 15.44], [-0.01, 5.89, 16.55], [-0.05, 3.95, 17.92], [1.96, 6.0, 18.61], [-4.17, 9.94, 20.77], [1.98, 7.9, 7.18], [0.0, 9.88, 8.28], [1.98, 7.9, 9.47], [-1.97, 1.97, 10.72], [-0.0, 7.9, 11.91], [-1.98, 1.98, 13.03], [-3.95, 1.98, 14.28], [1.98, 7.93, 15.41], [-3.96, 2.16, 16.66], [-0.03, 7.93, 17.76], [-1.98, 1.85, 18.85], [0.46, 4.87, 20.67], [-1.3, 1.12, 33.14], [-2.29, 4.09, 32.88], [-0.32, 3.09, 31.51], [-3.28, 2.11, 31.49], [-2.3, 4.08, 29.9], [-1.31, 1.12, 29.86], [-3.28, 2.11, 28.27], [-0.32, 3.1, 28.27], [-1.31, 1.11, 26.67], [-2.29, 4.08, 26.67], [-0.34, 3.06, 25.05], [-3.29, 2.11, 25.06], [-2.29, 4.05, 23.44], [-1.32, 1.04, 23.46], [-3.38, 2.15, 21.76], [-0.33, 2.86, 21.97], [0.67, 5.07, 33.14], [-0.31, 8.04, 32.88], [1.66, 7.05, 31.51], [-1.3, 6.06, 31.49], [-0.32, 8.04, 29.9], [0.67, 5.07, 29.86], [-1.31, 6.06, 28.27], [1.66, 7.05, 28.27], [0.66, 5.07, 26.65], [-0.32, 8.03, 26.67], [1.66, 7.04, 25.03], [-1.31, 6.06, 25.04], [-0.28, 8.05, 23.45], [0.64, 5.06, 23.44], [-1.36, 6.15, 21.85], [1.66, 7.0, 21.83], [-5.26, 3.09, 33.14], [-6.24, 6.06, 32.88], [-4.27, 5.07, 31.51], [-7.23, 4.08, 31.49], [-6.25, 6.06, 29.9], [-5.26, 3.09, 29.86], [-7.24, 4.08, 28.27], [-4.27, 5.07, 28.27], [-5.25, 3.1, 26.67], [-6.25, 6.05, 26.67], [-4.25, 5.08, 25.04], [-7.22, 4.07, 25.07], [-6.25, 5.99, 23.49], [-5.23, 3.14, 23.46], [-7.08, 4.2, 21.63], [-4.18, 5.12, 21.82], [-3.28, 7.05, 33.14], [-4.27, 10.01, 32.88], [-2.29, 9.02, 31.51], [-5.26, 8.04, 31.49], [-4.27, 10.01, 29.9], [-3.28, 7.05, 29.86], [-5.26, 8.04, 28.27], [-2.29, 9.02, 28.27], [-3.28, 7.05, 26.66], [-4.27, 10.01, 26.67], [-2.29, 9.04, 25.04], [-5.28, 8.04, 25.04], [-4.26, 10.06, 23.43], [-3.29, 7.08, 23.47], [-5.42, 7.98, 21.9], [-2.21, 9.07, 21.99]], "relaxed_positions_A": [[-1.97, 3.95, 7.18], [-3.95, 5.93, 8.28], [-1.97, 3.95, 9.47], [-1.97, 5.93, 10.72], [-3.95, 3.95, 11.91], [-1.98, 5.93, 13.03], [-3.95, 5.93, 14.28], [-1.95, 3.95, 15.36], [-4.01, 5.74, 16.67], [-4.1, 3.87, 19.59], [-1.98, 5.96, 18.68], [-0.17, 8.02, 20.52], [-1.97, 7.9, 7.18], [-3.95, 9.88, 8.28], [-1.97, 7.9, 9.47], [-1.97, 9.88, 10.72], [-3.95, 7.9, 11.91], [-1.98, 9.88, 13.03], [-3.95, 9.88, 14.28], [-2.0, 7.91, 15.38], [-3.91, 9.97, 16.59], [-3.97, 7.9, 17.76], [-1.96, 9.76, 18.78], [-2.1, 4.05, 20.76], [-5.93, 3.95, 7.18], [0.0, 1.97, 8.28], [-5.93, 3.95, 9.47], [-5.93, 5.93, 10.72], [-3.95, 11.86, 11.91], [-5.93, 5.93, 13.03], [0.0, 1.98, 14.28], [-5.94, 3.96, 15.36], [0.04, 1.95, 16.63], [-7.73, 4.0, 18.11], [-5.9, 6.16, 19.03], [-3.46, 7.29, 20.69], [-5.93, 7.9, 7.18], [0.0, 5.93, 8.28], [-5.93, 7.9, 9.47], [1.98, 5.93, 10.72], [0.0, 3.95, 11.91], [1.98, 5.93, 13.03], [0.0, 5.93, 14.28], [-5.93, 7.9, 15.4], [-0.01, 5.91, 16.54], [-0.06, 3.94, 17.9], [1.96, 6.0, 18.6], [-4.14, 9.99, 20.77], [1.98, 7.9, 7.18], [0.0, 9.88, 8.28], [1.98, 7.9, 9.47], [-1.97, 1.97, 10.72], [0.0, 7.9, 11.91], [-1.98, 1.98, 13.03], [-3.95, 1.98, 14.28], [1.99, 7.92, 15.36], [-3.94, 2.22, 16.66], [0.02, 7.95, 17.71], [-1.96, 1.86, 18.83], [0.4, 4.84, 20.61], [-1.31, 1.12, 33.14], [-2.3, 4.09, 32.89], [-0.32, 3.1, 31.52], [-3.29, 2.11, 31.5], [-2.3, 4.09, 29.91], [-1.31, 1.12, 29.87], [-3.29, 2.11, 28.28], [-0.32, 3.1, 28.28], [-1.32, 1.12, 26.68], [-2.29, 4.09, 26.7], [-0.33, 3.07, 25.06], [-3.29, 2.12, 25.08], [-2.3, 4.06, 23.43], [-1.31, 1.05, 23.49], [-3.38, 2.15, 21.77], [-0.33, 2.86, 22.01], [0.67, 5.07, 33.14], [-0.32, 8.04, 32.89], [1.65, 7.05, 31.52], [-1.31, 6.06, 31.5], [-0.32, 8.04, 29.91], [0.67, 5.08, 29.87], [-1.31, 6.06, 28.28], [1.65, 7.05, 28.28], [0.67, 5.07, 26.69], [-0.32, 8.04, 26.7], [1.66, 7.04, 25.03], [-1.3, 6.06, 25.05], [-0.27, 8.05, 23.44], [0.66, 5.06, 23.48], [-1.37, 6.16, 21.88], [1.72, 7.02, 21.87], [-5.26, 3.1, 33.14], [-6.25, 6.07, 32.89], [-4.28, 5.07, 31.52], [-7.24, 4.09, 31.5], [-6.25, 6.07, 29.91], [-5.26, 3.1, 29.87], [-7.24, 4.09, 28.28], [-4.28, 5.08, 28.28], [-5.26, 3.09, 26.68], [-6.25, 6.06, 26.7], [-4.24, 5.08, 25.05], [-7.23, 4.08, 25.1], [-6.23, 5.99, 23.5], [-5.23, 3.13, 23.5], [-7.03, 4.24, 21.6], [-4.22, 5.1, 21.86], [-3.29, 7.05, 33.14], [-4.27, 10.02, 32.89], [-2.3, 9.03, 31.52], [-5.26, 8.04, 31.5], [-4.28, 10.02, 29.91], [-3.29, 7.05, 29.87], [-5.26, 8.04, 28.28], [-2.3, 9.03, 28.28], [-3.29, 7.06, 26.68], [-4.27, 10.02, 26.69], [-2.29, 9.02, 25.05], [-5.27, 8.05, 25.05], [-4.24, 10.07, 23.44], [-3.29, 7.09, 23.48], [-5.45, 8.02, 21.9], [-2.18, 9.08, 22.0]], "largest_force_eV_per_A": 0.043}, "notes_on_the_results": {"warnings": ["The joined cell has rearranged, moving an atom of Si in YSi₂ by 1.9 Å, and another search could end elsewhere.", "The crystals have begun to react or mix, and the values include that. These atoms have lost at least half of their shortest bonds to their own crystal, and are bonded to the other: 1 Si of YSi₂ (from Si to W)."]}, "run_times": ["structure search with the learned potential PET-MAD and D3 (124 atoms): 264 s on 16 vCPUs (AMD EPYC).", "r²SCAN+rVV10 relaxation of a slab in our DFT code, 3 runs (60 to 124 atoms): 45 to 160 s each on 16 vCPUs (AMD EPYC).", "r²SCAN+rVV10 single point of a slab in our DFT code, 3 runs (60 to 124 atoms): 32 to 270 s each on 16 vCPUs (AMD EPYC)."]}